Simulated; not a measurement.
{"formula": "YAcNpO6", "space_group": "P-31c", "property": "magnetic ground state among collinear orders", "method": {"name": "r²SCAN+U (U = 1 eV on Np)", "program": "dft", "known_error": "Our tests don't give its error for the magnetic order of a compound of Np or Pu, and it can choose the wrong order, or give one to a crystal that really has none."}, "notes": ["The moments are spins alone, and a site's is that within a sphere whose radius is about 0.4 of its atom's shortest bond.", "The values with spin–orbit coupling rest on a further run, with no atom moved and the spins started along c. All the others leave it out. A small change in an actinide's spin doesn't show that the coupling matters little.", "The moments on neptunium are the spins alone, without the orbital moment, which opposes the spin and is usually as large or larger. The real moments on neptunium, and their order, may be quite different, or they may vanish.", "With spin–orbit coupling a gap in r²SCAN+U is usually too narrow, so it needn't be nearer the real one than the gap without."], "caution": "Some of these results are doubtful; see the notes after them.", "structure": {"cell": {"a": 5.806, "c": 10.249}, "sites": [["Y", "2c", "1/3", "2/3", 0.25], ["Ac", "2b", 0, 0, 0], ["Np", "2d", "2/3", "1/3", 0.25], ["O", "12i", 0.0247, 0.3741, 0.6416]], "relaxed_in": "r²SCAN+U (U = 1 eV on Np)", "starting_structure": "a calculated one from the Alexandria database"}, "values": {"magnetic_order": "ferromagnetic", "kind_of_order_is_decided_in_this_method": false, "net_moment_μB_per_formula_unit": 1.0, "magnetisation_T": 0.078, "site_moments_μB": {"Np": 1.05, "O": -0.05}, "with_spin_orbit": {"sizes_of_spin_moments_μB": {"Np": 0.97}, "net_spin_moment_μB_per_formula_unit": 0.94}, "without_it_on_the_same_k_points": {"sizes_of_spin_moments_μB": {"Np": 1.05}, "net_spin_moment_μB_per_formula_unit": 1.0}, "list_of_orders": [{"order": "spins opposed in none of the Np–Np pairs at 5.81 Å and all at 6.12 Å", "energy_meV_per_magnetic_atom": 0.0}, {"order": "spins opposed in none of the Np–Np pairs at 5.81 Å and half at 6.12 Å", "energy_meV_per_magnetic_atom": 0.0}, {"order": "parallel spins", "energy_meV_per_magnetic_atom": 0}, {"order": "spins opposed in 2/3 of the Np–Np pairs at 5.81 Å and 1/3 at 6.12 Å", "energy_meV_per_magnetic_atom": 0.1}]}, "ground_state": {"method": "r²SCAN+U", "program": "dft", "energy_above_hull_meV_per_atom": 9}, "notes_on_the_results": {"notes": ["By their coarse meshes of k-points, the list's energies can be several meV off.", "The lowest orders that were compared lie within 1 meV per magnetic atom of each other, so in this method the crystal would order only below about 10 K, if at all, unless other pairs of spins couple more strongly.", "The magnetic order is undecided, since the lowest states are too close to rank with confidence. One of them has opposed spins and no net moment, and the values are for another.", "This is the lowest state found from seven collinear starts. The list's distances and energies, per Np, are from rougher runs with fewer k-points, on the structure relaxed from parallel spins. With the full k-points, and relaxed only where that promised a gain, the best other state lies within 0.1 meV per Np of it. The gap depends on the order: in r²SCAN+U and on the same k-points, another state, with opposed spins and no net moment, has a gap that is 0.09 eV wider. The list leaves out further states, from +0.2 up.", "The electrons with a U may settle in several states, and this is the lowest that a search found in this cell."]}}